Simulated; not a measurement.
{"series": "Me-amd* + N2H4* → HMe-amd* + NH2NH* (HMe-amd is N,N'-dimethylacetamidine, C4H10N2) (Me-amd is N,N'-dimethylacetamidinate, C4H9N2), on the clean faces of conductors", "what_changes": "the face", "about": "These values are gathered from the members' own records, and the series may have further members that aren't given here. A pair of members is compared in the methods that have both. The methods disagree on it if two put it in opposite orders, each by more than any stated margin, and it's otherwise too close to tell if one is within that margin. Signs are counted likewise. A percentage is null where the mean size is within the margin. Agreement between methods doesn't show that they're right.", "quantities": [{"quantity": "the reaction's energy, in eV", "methods_and_checks": ["Plane-wave PAW DFT. rev-vdW-DF2 made the structures and vibrations, from starts that learned potentials proposed, and r²SCAN+rVV10, optB88-vdW and RPBE are single points on those structures. optB88-vdW is close kin to rev-vdW-DF2, so their agreement shows little, and RPBE has no dispersion, so it binds large fragments too weakly. A star marks what is adsorbed. Each fragment is alone in its cell on a clean face, where a film that grows is crowded and rough. Energies are electronic, with no zero-point energy unless they say so. Against 9 binding energies of H, O and small molecules on Ru, Rh and Ir, derived from measurements, the mean absolute error was 0.33 eV (29% of the mean size) in rev-vdW-DF2, 0.49 (43%) in r²SCAN+rVV10, 0.33 (29%) in optB88-vdW and 0.29 (25%) in RPBE. In rev-vdW-DF2, all of them were too strong. RPBE's error is mostly that of NH₃ and two alkanes, which it binds too weakly or not at all. In rev-vdW-DF2, 7 differences between them of over 0.2 eV (0.61 on average) were 25% off, and 100% had the right sign. So rev-vdW-DF2 missed our pass mark (0.2 eV and 25%, with differences under 50% off and 85% right in sign). Trends between faces are barely tested. No measured case had a halogen, a precursor or a large ligand, or was on Mo or a compound."], "members": [{"member": "Cu(111)", "rev-vdW-DF2": 0.04, "r²SCAN+rVV10": 0.0, "optB88-vdW": 0.07, "RPBE": 0.16}, {"member": "Ir(111)", "rev-vdW-DF2": -0.19, "r²SCAN+rVV10": -0.24, "optB88-vdW": -0.09, "RPBE": 0.21}, {"member": "Ni(111)", "rev-vdW-DF2": -0.23, "r²SCAN+rVV10": -0.18, "optB88-vdW": -0.18, "RPBE": 0.1}, {"member": "Rh(111)", "rev-vdW-DF2": -0.36, "r²SCAN+rVV10": -0.43, "optB88-vdW": -0.28, "RPBE": 0.07}, {"member": "Ru(0001)", "rev-vdW-DF2": -0.39, "r²SCAN+rVV10": -0.41, "optB88-vdW": -0.33, "RPBE": -0.19}, {"member": "Ru(10-11)", "rev-vdW-DF2": -0.4, "r²SCAN+rVV10": -0.44, "optB88-vdW": -0.38, "RPBE": -0.35}, {"member": "Ru(10-15)", "rev-vdW-DF2": -0.16, "r²SCAN+rVV10": -0.12, "optB88-vdW": -0.07, "RPBE": 0.21}], "agreement": {"margin": 0.05, "all methods but RPBE": {"on_each_member's_sign": {"agree": 6, "disagree": 0, "too_close_to_tell": 1}, "on_each_pair's_order": {"agree": 16, "disagree": 1, "too_close_to_tell": 4}}, "all methods": {"on_each_member's_sign": {"agree": 2, "disagree": 4, "too_close_to_tell": 1}, "on_each_pair's_order": {"agree": 13, "disagree": 1, "too_close_to_tell": 7}}, "r²SCAN+rVV10 against rev-vdW-DF2": {"on_each_member's_sign": {"agree": 6, "disagree": 0, "too_close_to_tell": 1}, "on_each_pair's_order": {"agree": 16, "disagree": 0, "too_close_to_tell": 5}, "mean_difference": -0.0186, "mean_absolute_difference_as_percent_of_the_mean_size": 17.5, "mean_absolute_difference_in_changes_between_members_as_percent_of_their_mean_size": 28.7}, "optB88-vdW against rev-vdW-DF2": {"on_each_member's_sign": {"agree": 6, "disagree": 0, "too_close_to_tell": 1}, "on_each_pair's_order": {"agree": 16, "disagree": 0, "too_close_to_tell": 5}, "mean_difference": 0.0614, "mean_absolute_difference_as_percent_of_the_mean_size": 24.3, "mean_absolute_difference_in_changes_between_members_as_percent_of_their_mean_size": 20.0}, "RPBE against rev-vdW-DF2": {"on_each_member's_sign": {"agree": 2, "disagree": 4, "too_close_to_tell": 1}, "on_each_pair's_order": {"agree": 13, "disagree": 0, "too_close_to_tell": 8}, "mean_difference": 0.271, "mean_absolute_difference_as_percent_of_the_mean_size": 107.3, "mean_absolute_difference_in_changes_between_members_as_percent_of_their_mean_size": 95.9}}}, {"quantity": "the barrier, as the rise from the reactants to the highest of them, the top and the products, in eV", "methods_and_checks": ["Plane-wave PAW DFT. rev-vdW-DF2 made the structures and vibrations, from starts that learned potentials proposed, and r²SCAN+rVV10, optB88-vdW and RPBE are single points on those structures. optB88-vdW is close kin to rev-vdW-DF2, so their agreement shows little, and RPBE has no dispersion, so it binds large fragments too weakly. A star marks what is adsorbed. Each fragment is alone in its cell on a clean face, where a film that grows is crowded and rough. Energies are electronic, with no zero-point energy unless they say so. Against 15 barriers of small molecules on Ru, Rh, Ir and NiAl, derived from measurements (three are those of functionals that match molecular beams, one of them RPBE), the mean absolute error was 0.41 eV (46% of the mean size) in rev-vdW-DF2, 0.50 (55%) in r²SCAN+rVV10, 0.35 (39%) in optB88-vdW and 0.16 (18%) in RPBE. On average rev-vdW-DF2 put the 7 from the gas 0.56 eV (77%) too low, the 5 splittings on the surface 0.29 eV (31%) too low and the 3 recombinations 0.28 eV (22%) too high. In rev-vdW-DF2, 29 differences between them of over 0.2 eV (0.87 on average) were 58% off, and 86% had the right sign. So rev-vdW-DF2 missed our pass mark (0.2 eV and 25%, with differences under 50% off and 85% right in sign). RPBE met it. Trends between faces are barely tested. No measured case had a halogen, a precursor or a large ligand, or was on Mo or a silicide."], "members": [{"member": "Cu(111)", "rev-vdW-DF2": 0.45, "r²SCAN+rVV10": 0.45, "optB88-vdW": 0.47, "RPBE": 0.83}, {"member": "Ir(111)", "rev-vdW-DF2": 0.66, "r²SCAN+rVV10": 0.7, "optB88-vdW": 0.66, "RPBE": 0.82}, {"member": "Ni(111)", "rev-vdW-DF2": 0.61, "r²SCAN+rVV10": 0.68, "optB88-vdW": 0.64, "RPBE": 1.03}, {"member": "Rh(111)", "rev-vdW-DF2": 0.48, "r²SCAN+rVV10": 0.48, "optB88-vdW": 0.55, "RPBE": 0.97}, {"member": "Ru(0001)", "rev-vdW-DF2": 0.53, "r²SCAN+rVV10": 0.57, "optB88-vdW": 0.57, "RPBE": 0.78}, {"member": "Ru(10-11)", "rev-vdW-DF2": 0.7, "r²SCAN+rVV10": 0.74, "optB88-vdW": 0.69, "RPBE": 0.84}, {"member": "Ru(10-15)", "rev-vdW-DF2": 0.89, "r²SCAN+rVV10": 1.0, "optB88-vdW": 0.93, "RPBE": 1.25}], "agreement": {"margin": 0.05, "all methods but RPBE": {"on_each_member's_sign": {"agree": 7, "disagree": 0}, "on_each_pair's_order": {"agree": 16, "disagree": 0, "too_close_to_tell": 5}}, "all methods": {"on_each_member's_sign": {"agree": 7, "disagree": 0}, "on_each_pair's_order": {"agree": 10, "disagree": 4, "too_close_to_tell": 7}}, "r²SCAN+rVV10 against rev-vdW-DF2": {"on_each_member's_sign": {"agree": 7, "disagree": 0}, "on_each_pair's_order": {"agree": 17, "disagree": 0, "too_close_to_tell": 4}, "mean_difference": 0.0429, "mean_absolute_difference_as_percent_of_the_mean_size": 6.9, "mean_absolute_difference_in_changes_between_members_as_percent_of_their_mean_size": 24.9}, "optB88-vdW against rev-vdW-DF2": {"on_each_member's_sign": {"agree": 7, "disagree": 0}, "on_each_pair's_order": {"agree": 16, "disagree": 0, "too_close_to_tell": 5}, "mean_difference": 0.0271, "mean_absolute_difference_as_percent_of_the_mean_size": 4.9, "mean_absolute_difference_in_changes_between_members_as_percent_of_their_mean_size": 18.0}, "RPBE against rev-vdW-DF2": {"on_each_member's_sign": {"agree": 7, "disagree": 0}, "on_each_pair's_order": {"agree": 10, "disagree": 3, "too_close_to_tell": 8}, "mean_difference": 0.314, "mean_absolute_difference_as_percent_of_the_mean_size": 50.9, "mean_absolute_difference_in_changes_between_members_as_percent_of_their_mean_size": 89.9}}}]}